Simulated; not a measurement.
{"formula": "Zr2ZnGa2", "space_group": "C2/m", "property": "relaxed structure and formation energy", "method": {"name": "r²SCAN", "program": "dft", "known_error": "On alloys and other crystals with few anions or none in our tests, it missed measured formation enthalpies by 0.05 eV per atom and volumes by 1.5% on average. Its competing phases and elements may have used any of our builds. Put on one zero, their energies agreed within 0.13 meV per atom in nine of ten, but about one magnetic run in fifty ended in another state."}, "notes": ["A learned potential took the relaxation's first steps, and DFT finished it. No distortion of lower symmetry was looked for, except any that an order of spins or orbitals brings, so the crystal may be unstable against one.", "The hull is built from a list of measured and predicted phases of these elements, in the same method. Most of those were relaxed by a learned potential and then loosely by DFT, which in a few left the potential's cell as it was.", "In our tests the cohesive energies of 22 transition metals missed by 0.4 eV per atom on average, and a compound carries its elements' errors in proportion.", "The states at the Fermi level are averaged over about 0.1 eV.", "A label such as Zr1 counts that element's sites, in the structure's order.", "The formation energy is relative to ω-Zr (lower in r²SCAN than its usual form), hcp Zn and α-Ga.", "Our list of phases has no other structure of this formula, so none was compared."], "structure": {"cell": {"a": 10.218, "b": 4.014, "c": 9.817, "beta": 116.85}, "sites": [["Zr", "4i", 0.0051, 0, 0.1794], ["Zr", "4i", 0.1872, 0, 0.6035], ["Zn", "4i", 0.2868, 0, 0.1629], ["Ga", "4i", 0.3606, 0, 0.9359], ["Ga", "4i", 0.4675, 0, 0.6094]], "relaxed_in": "r²SCAN", "before_relaxation": {"source": "a calculated one from the Alexandria database", "space_group": "C2/m", "cell": {"a": 10.28, "b": 4.04, "c": 9.872, "beta": 116.72}, "sites": [["Zr", "4i", 0.0068, 0, 0.1805], ["Zr", "4i", 0.1867, 0, 0.6035], ["Zn", "4i", 0.2882, 0, 0.1645], ["Ga", "4i", 0.3607, 0, 0.9364], ["Ga", "4i", 0.4653, 0, 0.6087]]}}, "values": {"formation_energy_eV_per_atom": -0.605, "energy_above_hull_meV_per_atom": 21, "cohesive_energy_eV_per_atom": 4.31, "band_gap_eV": 0.0, "states_at_fermi_level_per_eV_per_atom": 0.65, "unenhanced_sommerfeld_coefficient_mJ_per_K2_per_mol_of_atoms": 1.54, "density_g_per_cm3": 7.16, "volume_Å3_per_atom": 17.96, "magnetic_order": "none", "dimensions_of_bonding": 3, "is_polar": false, "nearest_neighbours_Å": {"Zn–Ga": 2.43, "Zr–Ga": 2.81}, "neighbours": {"Zr1": "6 Ga (2 at 2.81, 2 at 2.93 and 2 at 2.96 Å), 3 Zn (2 at 2.95 and 1 at 2.96 Å) and 5 Zr at 3.48 to 3.71 Å [1 more Zn at 3.34 Å]", "Zr2": "6 Ga at 2.81 to 3.03 Å, 2 Zn at 2.97 Å and 7 Zr at 3.43 to 3.71 Å", "Zn": "4 Ga (2 at 2.43, 1 at 2.50 and 1 at 2.66 Å) and 5 Zr (2 at 2.95, 1 at 2.96 and 2 at 2.97 Å)", "Ga1": "3 Zn (2 at 2.43 and 1 at 2.66 Å), 1 Ga at 2.54 Å and 5 Zr (3 at 2.93 and 2 at 2.96 Å)", "Ga2": "1 Zn at 2.50 Å, 1 Ga at 2.52 Å and 7 Zr (4 at 2.81, 1 at 2.84 and 2 at 3.03 Å)"}, "shortest_distances_of_other_pairs_Å": {"Zn–Zn": 3.56}, "lowest_mixture_of_other_formulas": [{"formula": "ZrZnGa", "space_group": "Pnma", "share_of_atoms": 0.6, "formation_energy_eV_per_atom": -0.561, "structure_is_by_analogy": true}, {"formula": "ZrGa", "space_group": "I4_1/amd", "share_of_atoms": 0.4, "formation_energy_eV_per_atom": -0.724, "structure_is_from": "the Materials Project"}], "energy_above_that_mixture_meV_per_atom": 21}, "notes_on_the_results": {"notes": ["The relaxed crystal is itself among the listed phases, one from Alexandria.", "No lower state came from starting with parallel or opposed spins."]}, "run_times": {"relaxation_and_ground_state": ["The learned potential PET-MAD, first guess at the structure, which DFT may not use (10 atoms): 16 s on 4 vCPUs (Intel Xeon).", "r²SCAN single point, 2 runs (10 atoms): 15 s (200 k-points, light settings) and 22 s (64 k-points, spin-polarised) on 4 vCPUs (Intel Xeon).", "r²SCAN single point, 9 runs: from 9 s to 13 s (both of those: 10 atoms, 200 k-points, spin-polarised, light settings) on 16 vCPUs, summing to 98 s.", "r²SCAN relaxation (10 atoms, 240 k-points, 5 steps): 9 s on 16 vCPUs (AMD EPYC).", "r²SCAN single point with band energies (10 atoms, 288 k-points, bands at 346 k-points): 14 s on 16 vCPUs (AMD EPYC).", "Together these used 36 vCPU-minutes."]}}